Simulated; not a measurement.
{"formula": "MgB4", "space_group": "Pnma", "property": "phonon spectrum", "method": {"name": "harmonic phonons by finite displacements in r²SCAN", "program": "The DFT code for the forces and phonopy 4.13 for the interpolation, with our own scripts for the force constants and sums", "known_error": "In our tests of r²SCAN on insulators without moments, the highest optical frequency at Γ, without any longitudinal shift, was typically 1.3% from the measured one (91 crystals) and the entropy at 298 K 1.2% (62), with nine in ten within about 6 and 4%, but one soft polar mode was 30% too low."}, "notes": ["The force constants are from frozen waves at 12 distinct wavevectors, on a superlattice that is at least 10 Å across.", "The LO–TO splitting is from Born charges and ε∞ found by perturbation theory with r²SCAN.", "The optical frequencies at Γ are without the shift of the longitudinal modes.", "The sums over the modes are given whether or not the crystal survives to each temperature, and leave out anharmonicity and thermal expansion.", "An instability between the calculated wavevectors could be missed, as could a weak one to a uniform strain.", "The Debye temperature is that of a Debye spectrum with the same mean frequency, and can lie far from the usual one, which rests on the sound waves.", "The dispersion's lines are in the reciprocal axes of the conventional cell, and run from Γ up to the wave that doubles the primitive cell. A point with * is interpolated, which is least sure for the lowest branches, and can make a real mode imaginary. At ζ = 0 the longitudinal modes have their shift for that direction.", "Wavevectors q are in the reciprocal axes of the conventional cell."], "caution": "The crystal's structure or ground state is in some doubt; see the notes after the results.", "values": {"has_imaginary_modes": false, "highest_frequency_cm-1": 1135, "optical_frequencies_at_gamma_cm-1": [92, 137, 179, 194, 209, 237, 244, 251, 255, 261, 275, 333, 349, 384, 413, 455, 473, 492, 499, 502, 517, 525, 552, 570, 573, 586, 610, 617, 623, 630, 636, 645, 673, 674, 678, 695, 702, 702, 708, 742, 781, 782, 794, 824, 849, 898, 900, 937, 946, 946, 952, 958, 984, 1105, 1114, 1128, 1130], "highest_longitudinal_frequency_at_gamma_cm-1": 1135, "frequencies_at_zone_boundary_cm-1": {"q = (0, 0, 1/2)": [92, 92, 160, 160, 188, 188, 208, 208, 208, 208, 259, 259, 299, 299, 305, 305, 390, 390, 441, 441, 460, 460, 524, 524, 563, 563, 569, 569, 622, 622, 632, 632, 636, 636, 647, 647, 658, 658, 694, 694, 722, 722, 769, 769, 792, 792, 821, 821, 904, 904, 937, 937, 950, 950, 971, 971, 1112, 1112, 1127, 1127], "q = (1/2, 0, 0)": [96, 96, 185, 185, 196, 196, 209, 209, 212, 212, 240, 240, 301, 301, 337, 337, 401, 401, 453, 453, 456, 456, 534, 534, 550, 550, 558, 558, 582, 582, 628, 628, 635, 635, 661, 661, 666, 666, 680, 680, 725, 725, 765, 765, 811, 811, 827, 827, 903, 903, 941, 941, 948, 948, 960, 960, 1114, 1114, 1128, 1128], "q = (1/2, 0, 1/2)": [100, 100, 174, 174, 182, 182, 203, 203, 208, 208, 255, 255, 316, 316, 331, 331, 394, 394, 436, 436, 473, 473, 509, 509, 575, 575, 583, 583, 593, 593, 600, 600, 626, 626, 645, 645, 683, 683, 693, 693, 723, 723, 759, 759, 808, 808, 826, 826, 901, 901, 938, 938, 950, 950, 969, 969, 1115, 1115, 1126, 1126], "q = (0, 1/2, 0)": [142, 142, 167, 167, 196, 196, 229, 229, 265, 265, 266, 266, 358, 358, 362, 362, 399, 399, 425, 425, 484, 484, 543, 543, 545, 545, 583, 583, 598, 598, 622, 622, 647, 647, 677, 677, 684, 684, 697, 697, 707, 707, 754, 754, 783, 783, 787, 787, 855, 855, 894, 894, 995, 995, 1027, 1027, 1097, 1097, 1101, 1101], "q = (0, 1/2, 1/2)": [142, 142, 173, 173, 174, 174, 229, 229, 283, 283, 299, 299, 311, 311, 331, 331, 390, 390, 447, 447, 526, 526, 529, 529, 566, 566, 574, 574, 602, 602, 616, 616, 651, 651, 654, 654, 696, 696, 697, 697, 715, 715, 733, 733, 773, 773, 797, 797, 861, 861, 897, 897, 995, 995, 1026, 1026, 1097, 1097, 1099, 1099], "q = (1/2, 1/2, 0)": [155, 155, 155, 155, 214, 214, 214, 214, 265, 265, 265, 265, 340, 340, 340, 340, 451, 451, 451, 451, 497, 497, 497, 497, 560, 560, 560, 560, 612, 612, 612, 612, 639, 639, 639, 639, 699, 699, 699, 699, 729, 729, 729, 729, 791, 791, 791, 791, 876, 876, 876, 876, 1012, 1012, 1012, 1012, 1099, 1099, 1099, 1099], "q = (1/2, 1/2, 1/2)": [155, 155, 155, 155, 212, 212, 212, 212, 297, 297, 297, 297, 354, 354, 354, 354, 411, 411, 411, 411, 490, 490, 490, 490, 577, 577, 577, 577, 605, 605, 605, 605, 651, 651, 651, 651, 697, 697, 697, 697, 721, 721, 721, 721, 788, 788, 788, 788, 881, 881, 881, 881, 1012, 1012, 1012, 1012, 1099, 1099, 1099, 1099]}, "dispersion_cm-1": {"(ζ, 0, 0)": {"ζ = 0": [0, 0, 0, 92, 137, 179, 194, 209, 237, 251, 255, 261, 270, 317, 333, 349, 384, 413, 455, 473, 492, 499, 502, 525, 528, 552, 570, 573, 586, 610, 617, 623, 630, 636, 645, 673, 674, 678, 695, 702, 702, 709, 743, 781, 782, 794, 824, 849, 898, 900, 937, 946, 946, 952, 958, 984, 1105, 1114, 1128, 1135], "ζ = 1/4*": [78, 94, 123, 144, 152, 195, 195, 207, 231, 233, 234, 248, 266, 334, 336, 354, 393, 399, 452, 452, 468, 493, 528, 528, 529, 545, 569, 576, 577, 601, 627, 627, 636, 636, 646, 655, 674, 675, 682, 692, 716, 728, 742, 776, 795, 805, 821, 843, 900, 903, 939, 944, 946, 953, 954, 976, 1112, 1114, 1122, 1135], "ζ = 1/2": [96, 96, 185, 185, 196, 196, 209, 209, 212, 212, 240, 240, 301, 301, 337, 337, 401, 401, 453, 453, 456, 456, 534, 534, 550, 550, 558, 558, 582, 582, 628, 628, 635, 635, 661, 661, 666, 666, 680, 680, 725, 725, 765, 765, 811, 811, 827, 827, 903, 903, 941, 941, 948, 948, 960, 960, 1114, 1114, 1128, 1128]}, "(0, ζ, 0)": {"ζ = 0": [0, 0, 0, 92, 179, 194, 209, 233, 237, 244, 251, 255, 261, 275, 333, 349, 384, 413, 455, 473, 492, 499, 502, 517, 525, 552, 570, 573, 586, 610, 617, 624, 630, 636, 645, 673, 674, 678, 695, 702, 702, 708, 742, 781, 782, 794, 824, 849, 900, 906, 937, 946, 946, 952, 958, 984, 1105, 1114, 1128, 1130], "ζ = 1/4": [112, 117, 121, 175, 184, 191, 201, 248, 253, 253, 259, 283, 309, 322, 355, 374, 393, 405, 427, 434, 490, 493, 501, 535, 550, 556, 566, 567, 577, 594, 608, 617, 630, 643, 655, 663, 681, 683, 696, 707, 723, 723, 746, 761, 781, 806, 829, 839, 858, 860, 904, 916, 979, 986, 988, 1005, 1100, 1105, 1117, 1118], "ζ = 1/2": [142, 142, 167, 167, 196, 196, 229, 229, 265, 265, 266, 266, 358, 358, 362, 362, 399, 399, 425, 425, 484, 484, 543, 543, 545, 545, 583, 583, 598, 598, 622, 622, 647, 647, 677, 677, 684, 684, 697, 697, 707, 707, 754, 754, 783, 783, 787, 787, 855, 855, 894, 894, 995, 995, 1027, 1027, 1097, 1097, 1101, 1101]}, "(0, 0, ζ)": {"ζ = 0": [0, 0, 0, 92, 137, 179, 194, 209, 237, 244, 251, 255, 261, 275, 333, 381, 384, 425, 455, 473, 492, 499, 502, 517, 525, 552, 570, 573, 586, 610, 617, 623, 630, 636, 645, 673, 674, 678, 697, 702, 702, 708, 742, 782, 784, 794, 824, 849, 898, 900, 937, 946, 946, 952, 958, 984, 1105, 1114, 1128, 1130], "ζ = 1/4*": [67, 93, 94, 119, 152, 186, 196, 203, 231, 231, 232, 270, 286, 286, 327, 342, 410, 413, 415, 452, 480, 481, 503, 541, 544, 547, 573, 579, 601, 618, 621, 628, 634, 635, 641, 663, 667, 675, 686, 699, 706, 736, 739, 781, 784, 802, 812, 840, 901, 902, 936, 943, 947, 956, 959, 981, 1108, 1114, 1127, 1129], "ζ = 1/2": [92, 92, 160, 160, 188, 188, 208, 208, 208, 208, 259, 259, 299, 299, 305, 305, 390, 390, 441, 441, 460, 460, 524, 524, 563, 563, 569, 569, 622, 622, 632, 632, 636, 636, 647, 647, 658, 658, 694, 694, 722, 722, 769, 769, 792, 792, 821, 821, 904, 904, 937, 937, 950, 950, 971, 971, 1112, 1112, 1127, 1127]}}, "density_of_states": {"bin_width_cm-1": 100, "percent_of_modes": [1, 9, 11, 9, 7, 13, 16, 11, 8, 7, 3, 6]}, "mean_frequency_cm-1": 593, "mean_frequency_by_element_cm-1": {"Mg": 239, "B": 682}, "debye_temperature_of_the_mean_frequency_K": 1138, "widest_gap_cm-1": 68, "branch_groups": [{"branches": 56, "range_cm-1": [0, 1028], "kinetic_energy_percent": {"B": 79, "Mg": 21}}, {"branches": 4, "range_cm-1": [1096, 1135], "kinetic_energy_percent": {"B": 100}}], "zero_point_energy_meV_per_atom": 110.3, "vibrational_free_energy_meV_per_atom": {"50 K": 110, "100 K": 110, "200 K": 106, "298 K": 99, "600 K": 48, "1000 K": -69}, "vibrational_entropy_J_per_K_mol_atoms": {"50 K": 0.2, "100 K": 1.5, "200 K": 5.4, "298 K": 9.9, "600 K": 22.1, "1000 K": 33.4}, "isochoric_heat_capacity_J_per_K_mol_atoms": {"50 K": 0.8, "100 K": 3.2, "200 K": 8.8, "298 K": 13.6, "600 K": 20.7, "1000 K": 23.2}, "isochoric_specific_heat_at_298_K_J_per_g_K": 1.01, "mean_on_site_force_constant_N_per_m": {"Mg": 96, "B": 331}, "rms_displacement_along_one_axis_at_298_K_Å": {"Mg": 0.094, "B": 0.062}, "rms_displacement_along_one_axis_at_0_K_Å": {"Mg": 0.058, "B": 0.052}, "rms_displacement_by_axis_at_298_K_Å": {"Mg": {"a": 0.086, "b": 0.119, "c": 0.07}, "B": {"a": 0.065, "b": 0.059, "c": 0.064}}}, "measured": ["Measured: heat capacity 70.17 J/(mol K) (298 K).", "Measured: heat capacity 14.07 J/(K·mol of atoms) (299.53 K, corrected for impurities).", "Measured: standard entropy 51.9 J/(mol K), or 10.4 J/(K·mol of atoms) (298 K).", "Measured: standard entropy 51.87 J/(mol K) (298 K)."], "structure": {"cell": {"a": 5.484, "b": 4.38, "c": 7.398}, "sites": [["Mg", "4c", 0.0431, 0.25, 0.1387], ["B", "4c", 0.0521, 0.25, 0.6478], ["B", "4c", 0.2214, 0.25, 0.8477], ["B", "8d", 0.1328, 0.0581, 0.4372]], "relaxed_in": "r²SCAN", "starting_structure": "a measured one from the Crystallography Open Database"}, "ground_state": {"method": "r²SCAN", "program": "dft", "energy_above_hull_meV_per_atom": 0, "magnetic_order": "none"}, "notes_on_the_results": {"notes": ["The zone's boundary is listed only where a wave doubles the cell. The softest mode there has 92% of its kinetic energy on Mg, and moves the atoms mostly along b. Mg moves furthest.", "The remaining notes are on the crystal's structure and ground state.", "In r²SCAN, a gap as narrow as this crystal's is often half the real one, or less."]}, "run_times": {"this_property": ["r²SCAN single point, 112 runs: from 11 s (20 atoms, 384 k-points) to 3.0 min (80 atoms, 96 k-points) on 16 vCPUs (AMD EPYC), summing to 1.7 h.", "r²SCAN DFPT permittivity and Born charges with their ground state (20 atoms, 120 k-points, further k-points of its own for the field's response): 28 s on 16 vCPUs (AMD EPYC).", "phonopy, phonon spectrum and thermal properties from given force constants (20 atoms): 13 s on 4 vCPUs (Intel Xeon).", "phonopy, phonon density of states from given force constants (20 atoms): 4 s on 4 vCPUs (Intel Xeon).", "phonopy, phonon dispersion from given force constants (20 atoms): 2 s on 4 vCPUs (AMD EPYC).", "Together these used 27 vCPU-hours."]}}